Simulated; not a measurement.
{"formula": "Nd2(C2O4)3·6H2O", "space_group": "P-1", "property": "electric field gradients and quadrupole couplings", "method": {"name": "r²SCAN+rVV10", "program": "our DFT code", "known_error": "In our tests on 74 crystals, 83 quadrupole couplings of various elements lay typically 10% from the measured ones, and within 25% four times in five, though small ones can be far off."}, "notes": ["The gradients are for atoms at rest. Vzz is the tensor's principal value of largest size. A coupling is the size of eQVzz/h, for the isotope's tabulated quadrupole moment Q (Stone, IAEA, INDC(NDS)-0833, 2021). A site's number counts its element's sites in the structure's order.", "Our tests had no ²H. Where water or a CH₃, NH₃ or NH₄ group turns, a measured coupling is an average, and can be far smaller.", "Any hyperfine field from the 4f moments of Nd is left out.", "The remaining notes are on the crystal's structure and ground state.", "Nd is calculated as trivalent, with its 4f electrons held in the core, so their moment and levels are left out. Its PAW file is pslibrary's, regenerated with an added f projector that was set by agreement with VASP.", "The gap in r²SCAN+rVV10 is usually too narrow, but the 4f levels that are left out, above all Pr's and Tb's, can really lie inside a wide gap, and make the real one narrower still."], "structure": {"cell": {"a": 5.965, "b": 7.493, "c": 8.815, "alpha": 98, "beta": 99.83, "gamma": 95.86}, "sites": [["Nd", "2i", 0.0082, 0.3133, 0.2929], ["H", "2i", 0.0399, 0.3614, 0.8784], ["H", "2i", 0.2107, 0.6868, 0.2167], ["H", "2i", 0.3567, 0.7418, 1.0107], ["H", "2i", 0.384, 0.9604, 0.2879], ["H", "2i", 0.4161, 0.0928, 0.7971], ["H", "2i", 0.4598, 0.6446, 0.8724], ["C", "2i", 0.0828, 0.0648, 0.9681], ["C", "2i", 0.1214, 0.9809, 0.4867], ["C", "2i", 0.4457, 0.5254, 0.5719], ["O", "2i", 0.0649, 0.6113, 0.2102], ["O", "2i", 0.133, 0.2247, 0.0401], ["O", "2i", 0.152, 0.0012, 0.8481], ["O", "2i", 0.2024, 0.8527, 0.5439], ["O", "2i", 0.2185, 0.0832, 0.4087], ["O", "2i", 0.2308, 0.4889, 0.5545], ["O", "2i", 0.3191, 0.6559, 0.9135], ["O", "2i", 0.4216, 0.4015, 0.3054], ["O", "2i", 0.4223, 0.8725, 0.2058]], "relaxed_in": "r²SCAN+rVV10", "starting_structure": "a measured one from the Crystallography Open Database"}, "values": {"sites": {"Nd": {"Vzz_1e21_V_per_m2": null}, "H1": {"Vzz_1e21_V_per_m2": 3.8, "asymmetry": 0.12, "isotope": "2H", "quadrupole_coupling_size_MHz": 0.262, "highest_NQR_line_MHz": 0.205}, "H2": {"Vzz_1e21_V_per_m2": 3.54, "asymmetry": 0.13, "isotope": "2H", "quadrupole_coupling_size_MHz": 0.245, "highest_NQR_line_MHz": 0.192}, "H3": {"Vzz_1e21_V_per_m2": 3.64, "asymmetry": 0.13, "isotope": "2H", "quadrupole_coupling_size_MHz": 0.251, "highest_NQR_line_MHz": 0.197}, "H4": {"Vzz_1e21_V_per_m2": 3.41, "asymmetry": 0.13, "isotope": "2H", "quadrupole_coupling_size_MHz": 0.235, "highest_NQR_line_MHz": 0.184}, "H5": {"Vzz_1e21_V_per_m2": 3.55, "asymmetry": 0.14, "isotope": "2H", "quadrupole_coupling_size_MHz": 0.245, "highest_NQR_line_MHz": 0.192}, "H6": {"Vzz_1e21_V_per_m2": 3.65, "asymmetry": 0.11, "isotope": "2H", "quadrupole_coupling_size_MHz": 0.252, "highest_NQR_line_MHz": 0.196}, "C1": {"Vzz_1e21_V_per_m2": 3.79, "asymmetry": 0.28}, "C2": {"Vzz_1e21_V_per_m2": 3.75, "asymmetry": 0.26}, "C3": {"Vzz_1e21_V_per_m2": 3.78, "asymmetry": 0.31}, "O1": {"Vzz_1e21_V_per_m2": -14.3, "asymmetry": 0.77, "Vzz_axis": "at 88° to the line to its nearest atom, an H", "isotope": "17O", "quadrupole_coupling_size_MHz": 8.84, "highest_NQR_line_MHz": 2.43}, "O2": {"Vzz_1e21_V_per_m2": -12.1, "asymmetry": 0.53, "Vzz_axis": "at 87° to its shortest bond (to C)", "isotope": "17O", "quadrupole_coupling_size_MHz": 7.49, "highest_NQR_line_MHz": 2.14}, "O3": {"Vzz_1e21_V_per_m2": -11.7, "asymmetry": 0.56, "Vzz_axis": "at 88° to its shortest bond (to C)", "isotope": "17O", "quadrupole_coupling_size_MHz": 7.24, "highest_NQR_line_MHz": 2.06}, "O4": {"Vzz_1e21_V_per_m2": -12.5, "asymmetry": 0.45, "Vzz_axis": "at 86° to its shortest bond (to C)", "isotope": "17O", "quadrupole_coupling_size_MHz": 7.75, "highest_NQR_line_MHz": 2.24}, "O5": {"Vzz_1e21_V_per_m2": -11.7, "asymmetry": 0.63, "Vzz_axis": "at 88° to its shortest bond (to C)", "isotope": "17O", "quadrupole_coupling_size_MHz": 7.25, "highest_NQR_line_MHz": 2.04}, "O6": {"Vzz_1e21_V_per_m2": -11.0, "asymmetry": 0.8, "Vzz_axis": "at 90° to its shortest bond (to C)", "isotope": "17O", "quadrupole_coupling_size_MHz": 6.78, "highest_NQR_line_MHz": 1.85}, "O7": {"Vzz_1e21_V_per_m2": -13.5, "asymmetry": 0.8, "Vzz_axis": "at 86° to the line to its nearest atom, an H", "isotope": "17O", "quadrupole_coupling_size_MHz": 8.33, "highest_NQR_line_MHz": 2.28}, "O8": {"Vzz_1e21_V_per_m2": -12.0, "asymmetry": 0.48, "Vzz_axis": "at 87° to its shortest bond (to C)", "isotope": "17O", "quadrupole_coupling_size_MHz": 7.45, "highest_NQR_line_MHz": 2.14}, "O9": {"Vzz_1e21_V_per_m2": -13.6, "asymmetry": 0.75, "Vzz_axis": "at 90° to the line to its nearest atom, an H", "isotope": "17O", "quadrupole_coupling_size_MHz": 8.41, "highest_NQR_line_MHz": 2.32}}}, "ground_state": {"method": "r²SCAN+rVV10", "program": "our DFT code", "energy_above_hull_meV_per_atom": 30, "magnetic_order_without_4f_moments": "none"}, "notes_on_the_results": {"notes": ["In 10²¹ V/m², Vzz comes out as −8.95 (asymmetry 0.38) at Nd. That isn't given as a value, since the 4f electrons are frozen as a round shell, which leaves out their own gradient.", "By Löwdin's projections, O1's p orbital along the axis of Vzz holds 1.94 electrons, and the two across it 1.56 each on average; O7's p orbital along the axis of Vzz holds 1.93 electrons, and the two across it 1.57 each on average; O9's p orbital along the axis of Vzz holds 1.95 electrons, and the two across it 1.57 each on average. These counts move charge from anions to cations, so they compare only between sites with like neighbours, and to about 0.03 electron. In our tests such counts followed large changes of a gradient, but not always those of about 10%."]}, "run_times": {"this_property": ["Our DFT code, r²SCAN+rVV10 single point with electric field gradients (38 atoms, 112 k-points): 22 s on 16 vCPUs (AMD EPYC).", "Our DFT code, r²SCAN+rVV10 single point (38 atoms, 112 k-points): 34 s on 16 vCPUs (AMD EPYC).", "Together these used 15 vCPU-minutes."]}}